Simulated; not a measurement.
{"series": "Competing phases: rutile TiO₂ with 1 In for Ti in 8 formula units, made neutral, in the lowest arrangement found, stress-free", "what_changes": "what makes it neutral", "about": "These values are gathered from the members' own records, and the series may have further members that aren't given here. A pair of members is compared in the methods that have both. The methods disagree on it if two put it in opposite orders, each by more than any stated margin, and it's otherwise too close to tell if one is within that margin. Signs are counted likewise. A percentage is null where the mean size is within the margin. Agreement between methods doesn't show that they're right.", "quantities": [{"quantity": "the anatase phase's energy over the rutile one's, in meV per formula unit", "methods_and_checks": ["DFT in VASP at 0 K, in small ordered cells, from structures that the learned potential PET-MAD proposed. Each functional has its own relaxations, but for HSE06, which is on the r²SCAN+rVV10 structures. Of the checks against measurements that bear on such cells, r²SCAN+rVV10 passed none and missed 1, as the members' records say. A doped cell is one arrangement in one shape of cell, either of which can decide the sign of a change. Every method here puts undoped anatase, brookite and α-PbO₂-type TiO₂ below rutile, though all three are measured to lie above it."], "members": [{"member": "1 Cl for O", "note": "The anatase cell ends in another form in PBEsol than in r²SCAN+rVV10 and the LDA, so their values are for different structures, in which some distances differ by about 1.0 Å or more, even at one volume. The functionals end in different forms of the anatase cell, whose framework's bonds number 48 in r²SCAN+rVV10, 41 in PBEsol and 48 in the LDA. HSE06's energy for the anatase cell isn't for the form that r²SCAN+rVV10 kept, but for another of that functional's relaxed forms, which HSE06 puts 25 meV per formula unit lower.", "r²SCAN+rVV10": 102.0, "PBEsol": 40.2, "LDA": 64.2, "HSE06": 11.5}, {"member": "1 F for O", "r²SCAN+rVV10": 37.3, "PBEsol": -24.6, "LDA": 7.8, "HSE06": -55.8}, {"member": "1 P for Ti", "r²SCAN+rVV10": -29.0, "PBEsol": -74.3, "LDA": -44.5, "HSE06": -112.2}, {"member": "1 Sb for Ti", "r²SCAN+rVV10": 74.3, "PBEsol": 9.4, "LDA": 42.1, "HSE06": -15.9}, {"member": "1 Ta for Ti", "note": "As the cell repeats, its added In and Ta atoms form endless rows of sites under 4.7 Å apart.", "r²SCAN+rVV10": 24.4, "PBEsol": -37.1, "LDA": -9.7, "HSE06": -66.6}, {"member": "1 V for Ti", "r²SCAN+rVV10": 34.7, "PBEsol": -26.2, "LDA": 6.2, "HSE06": -62.2}, {"member": "1 interstitial H", "r²SCAN+rVV10": 46.7, "PBEsol": -11.3, "LDA": 17.3, "HSE06": -35.4}, {"member": "1 interstitial Li", "note": "As the cell repeats, its added In and Li atoms form endless rows of sites under 4.7 Å apart.", "r²SCAN+rVV10": 12.1, "PBEsol": -40.0, "LDA": -15.7, "HSE06": -67.4}], "agreement": {"margin": 1.5, "all methods": {"on_each_member's_sign": {"agree": 2, "disagree": 6}, "on_each_pair's_order": {"agree": 27, "disagree": 0, "too_close_to_tell": 1}}, "PBEsol against r²SCAN+rVV10": {"on_each_member's_sign": {"agree": 3, "disagree": 5}, "on_each_pair's_order": {"agree": 28, "disagree": 0}, "mean_difference": -58.3, "mean_absolute_difference_as_percent_of_the_mean_size": 129.4, "mean_absolute_difference_in_changes_between_members_as_percent_of_their_mean_size": 15.3}, "LDA against r²SCAN+rVV10": {"on_each_member's_sign": {"agree": 6, "disagree": 2}, "on_each_pair's_order": {"agree": 28, "disagree": 0}, "mean_difference": -29.3, "mean_absolute_difference_as_percent_of_the_mean_size": 65.1, "mean_absolute_difference_in_changes_between_members_as_percent_of_their_mean_size": 15.3}, "HSE06 against r²SCAN+rVV10": {"on_each_member's_sign": {"agree": 2, "disagree": 6}, "on_each_pair's_order": {"agree": 27, "disagree": 0, "too_close_to_tell": 1}, "mean_difference": -88.3, "mean_absolute_difference_as_percent_of_the_mean_size": 196.0, "mean_absolute_difference_in_changes_between_members_as_percent_of_their_mean_size": 15.5}}}, {"quantity": "the α-PbO₂-type phase's energy over the rutile one's, in meV per formula unit", "methods_and_checks": ["DFT in VASP at 0 K, in small ordered cells, from structures that the learned potential PET-MAD proposed. Each functional has its own relaxations, but for HSE06, which is on the r²SCAN+rVV10 structures. Of the checks against measurements that bear on such cells, r²SCAN+rVV10 passed none and missed 1, as the members' records say. A doped cell is one arrangement in one shape of cell, either of which can decide the sign of a change. Every method here puts undoped anatase, brookite and α-PbO₂-type TiO₂ below rutile, though all three are measured to lie above it."], "members": [{"member": "1 Cl for O", "r²SCAN+rVV10": 25.1, "PBEsol": 25.8, "LDA": 15.1, "HSE06": 52.5}, {"member": "1 F for O", "r²SCAN+rVV10": -19.9, "PBEsol": -12.9, "LDA": -21.6, "HSE06": 0.9}, {"member": "1 P for Ti", "r²SCAN+rVV10": -81.7, "PBEsol": -48.1, "LDA": -43.9, "HSE06": -64.0}, {"member": "1 Sb for Ti", "r²SCAN+rVV10": -35.9, "PBEsol": -28.5, "LDA": -37.3, "HSE06": -15.3}, {"member": "1 Ta for Ti", "note": "As the cell repeats, its added In and Ta atoms form endless rows of sites under 4.7 Å apart.", "r²SCAN+rVV10": -48.3, "PBEsol": -40.9, "LDA": -50.7, "HSE06": -28.5}, {"member": "1 V for Ti", "r²SCAN+rVV10": -55.9, "PBEsol": -44.3, "LDA": -56.9, "HSE06": -31.8}], "agreement": {"margin": 1.5, "all methods": {"on_each_member's_sign": {"agree": 5, "disagree": 0, "too_close_to_tell": 1}, "on_each_pair's_order": {"agree": 13, "disagree": 2}}, "PBEsol against r²SCAN+rVV10": {"on_each_member's_sign": {"agree": 6, "disagree": 0}, "on_each_pair's_order": {"agree": 15, "disagree": 0}, "mean_difference": 11.3, "mean_absolute_difference_as_percent_of_the_mean_size": 25.4, "mean_absolute_difference_in_changes_between_members_as_percent_of_their_mean_size": 27.2}, "LDA against r²SCAN+rVV10": {"on_each_member's_sign": {"agree": 6, "disagree": 0}, "on_each_pair's_order": {"agree": 13, "disagree": 2}, "mean_difference": 3.55, "mean_absolute_difference_as_percent_of_the_mean_size": 20.4, "mean_absolute_difference_in_changes_between_members_as_percent_of_their_mean_size": 37.2}, "HSE06 against r²SCAN+rVV10": {"on_each_member's_sign": {"agree": 5, "disagree": 0, "too_close_to_tell": 1}, "on_each_pair's_order": {"agree": 15, "disagree": 0}, "mean_difference": 21.7, "mean_absolute_difference_as_percent_of_the_mean_size": 48.9, "mean_absolute_difference_in_changes_between_members_as_percent_of_their_mean_size": 9.4}}}]}